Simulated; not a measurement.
{"formula": "Ho3CuSiS7", "space_group": "P6_3", "property": "Pockels effect", "method": {"name": "r²SCAN perturbation theory for χ⁽²⁾, the Raman tensors, the Born charges and the vibrations at Γ, in a clamped cell at 0 K and at low optical frequency", "program": "Our DFT code, with our own scripts for combining those by Veithen, Gonze and Ghosez's formula", "known_error": "In our tests on ten bulk crystals with gaps over 1.5 eV in r²SCAN, a main entry was typically 16% from the measured one and 0.6 to 1.3 times it, but three or four times off against films of AlN and GaN, and other entries were rougher."}, "notes": ["r is in Voigt's notation, with x along a and z along c. Symmetry gives the entries that aren't listed, and all change sign in the inverted crystal.", "Each largest value is over all polarisations of the light and directions of the field. The field's sense, which isn't given, is the one that makes r positive, and its parts' signs follow that.", "A field E changes the refractive index n by −n³rE/2.", "Copper's filled 3d levels lie too high in r²SCAN, which often makes the gap far too narrow, so the electrons' response may be several times too large.", "The tests that give the known error had no compound of Ho.", "The remaining notes are on the crystal's structure and ground state.", "Ho is calculated as trivalent, with its 4f electrons held in the core, so their moment and levels are left out. Its PAW file is pslibrary's, regenerated with an added f projector that was set by agreement with VASP.", "r²SCAN puts Cu's and Ag's filled d levels too high, so such a compound's gap is typically 0.6 to 1.1 eV too narrow, and can close."], "values": {"largest_r_pm_per_V": 1.31, "largest_n3r_pm_per_V": 22.7, "largest_n3r_over_the_permittivity_along_the_field_pm_per_V": 1.36, "of_the_largest_r": {"light_polarised": "along c", "field": "along c", "electrons_part_pm_per_V": 0.54, "ions_part_pm_per_V": 0.77, "clamped_permittivity_along_the_field": 16.7, "vibrations_that_give_most": [{"frequency_cm-1": 139, "part_pm_per_V": 0.79, "kinetic_energy": "75% on Ho and 21% on S"}, {"frequency_cm-1": 295, "part_pm_per_V": -0.17, "kinetic_energy": "84% on S and 16% on Si"}]}, "r_pm_per_V": {"r33": -1.31, "r13": 0.87, "r51": 0.04, "r41": -0.01}, "electrons_parts_pm_per_V": {"r33": -0.54, "r13": -0.05, "r51": -0.05, "r41": 0.0}, "ions_parts_pm_per_V": {"r33": -0.77, "r13": 0.92, "r51": 0.1, "r41": -0.02}, "refractive_indices_for_light_polarised": {"across c": 2.646, "along c": 2.589}}, "structure": {"cell": {"a": 9.817, "c": 5.685}, "sites": [["Ho", "6c", 0.1303, 0.3576, 0], ["Cu", "2a", 0, 0, 0.4515], ["Si", "2b", "1/3", "2/3", 0.5892], ["S", "2b", "1/3", "2/3", 0.2197], ["S", "6c", 0.0958, 0.2579, 0.4687], ["S", "6c", 0.1058, 0.5824, 0.7388]], "relaxed_in": "r²SCAN", "starting_structure": "a calculated one from the Materials Project"}, "ground_state": {"method": "r²SCAN", "program": "our DFT code", "energy_above_hull_meV_per_atom": 0, "magnetic_order_without_4f_moments": "none"}, "notes_on_the_results": {"notes": ["The electrons' response keeps r²SCAN's own gap, which is about 2.1 eV on its k-mesh, though a mesh can miss the band edges. The cell is clamped, as above its acoustic resonances, so the part that a piezoelectric strain adds is left out.", "The product n³r is largest for about the same light and field as r.", "The ratio of n³r to the clamped permittivity along the field is largest for about the same light and field as r."]}, "run_times": {"this_property": ["Our DFT code, r²SCAN DFPT Raman tensors and χ⁽²⁾ with their ground state (24 atoms, 36 k-points, 288-point k-mesh for the field's response in a reduced basis): 74 min on 16 vCPUs (AMD EPYC).", "Our DFT code, r²SCAN DFPT Γ-point phonons, permittivity and Born charges with their ground state (24 atoms, 45 k-points, 288-point k-mesh for the field's response in a reduced basis): 18 min on 16 vCPUs (AMD EPYC).", "Together these used 24 vCPU-hours."]}}